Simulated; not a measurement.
{"formula": "Ti5VGa2", "space_group": "P-4m2", "property": "relaxed structure and formation energy", "method": {"name": "r²SCAN", "program": "dft", "known_error": "On magnetic metals in our tests, it missed measured formation enthalpies by 0.08 eV per atom and volumes by 2% on average. Its competing phases and elements may have used any of our builds. Put on one zero, their energies agreed within 0.13 meV per atom in nine of ten, but about one magnetic run in fifty ended in another state."}, "notes": ["A learned potential took the relaxation's first steps, and DFT finished it. No distortion of lower symmetry was looked for, except any that an order of spins or orbitals brings, so the crystal may be unstable against one.", "The hull is built from a list of measured and predicted phases of these elements, in the same method. Most of those were relaxed by a learned potential and then loosely by DFT, which in a few left the potential's cell as it was.", "In our tests the cohesive energies of 22 transition metals missed by 0.4 eV per atom on average, and a compound carries its elements' errors in proportion.", "The states at the Fermi level are averaged over about 0.1 eV.", "A label such as Ti1 counts that element's sites, in the structure's order.", "The formation energy is relative to ω-Ti (lower in r²SCAN than its usual form), bcc V and α-Ga.", "Our list of phases has no other structure of this formula, so none was compared.", "r²SCAN can give a metal moments that are too large, or that the real one lacks, and can choose the wrong order."], "caution": "Some of these results are doubtful; see the notes after them.", "values": {"formation_energy_eV_per_atom": -0.315, "energy_above_hull_meV_per_atom": 33, "cohesive_energy_eV_per_atom": 4.54, "band_gap_eV": 0.0, "states_at_fermi_level_per_eV_per_atom": 1.0, "unenhanced_sommerfeld_coefficient_mJ_per_K2_per_mol_of_atoms": 2.36, "density_g_per_cm3": 5.61, "volume_Å3_per_atom": 15.9, "magnetic_order": "antiferromagnetic", "kind_of_order_is_decided_in_this_method": true, "net_moment_μB_per_formula_unit": 0.0, "dimensions_of_bonding": 3, "is_polar": false, "nearest_neighbours_Å": {"Ti–Ti": 2.5, "Ti–V": 2.51, "Ti–Ga": 2.78}, "neighbours": {"Ti1": "2 V at 2.51 Å (180° apart), 4 Ga at 2.81 Å and 8 Ti at 3.09 Å", "Ti2": "8 Ti (2 at 2.50 to 2.53 and 6 at 3.04 to 3.13 Å), 4 Ga (1 at 2.78, 2 at 2.81 and 1 at 2.83 Å) and 2 V at 3.06 Å", "V": "10 Ti (2 at 2.51 and 8 at 3.06 Å) and 4 Ga at 2.81 Å", "Ga": "10 Ti (2 at 2.78, 6 at 2.81 and 2 at 2.83 Å) and 2 V at 2.81 Å [icosahedron]"}, "lowest_mixture_of_other_formulas": [{"formula": "Ti2Ga", "space_group": "P6_3/mmc", "share_of_atoms": 0.562, "formation_energy_eV_per_atom": -0.46, "structure_is_from": "the Materials Project"}, {"formula": "Ti3Ga", "space_group": "P6_3/mmc", "share_of_atoms": 0.25, "formation_energy_eV_per_atom": -0.346, "structure_is_from": "the Materials Project"}, {"formula": "TiV2", "space_group": "I4/mmm", "share_of_atoms": 0.188, "formation_energy_eV_per_atom": -0.016, "structure_is_from": "Alexandria"}], "energy_above_that_mixture_meV_per_atom": 33}, "structure": {"cell": {"a": 5.029, "c": 5.028}, "sites": [["Ti", "1a", 0, 0, 0], ["Ti", "4k", 0.2485, 0.5, 0.2559], ["V", "1d", 0, 0, 0.5], ["Ga", "2g", 0, 0.5, 0.7502]], "relaxed_in": "r²SCAN", "before_relaxation": {"source": "a calculated one from the Open Quantum Materials Database", "space_group": "P-4m2", "cell": {"a": 5.012, "c": 4.981}, "sites": [["Ti", "1a", 0, 0, 0], ["Ti", "4k", 0.2495, 0.5, 0.2556], ["V", "1d", 0, 0, 0.5], ["Ga", "2g", 0, 0.5, 0.7481]]}}, "notes_on_the_results": {"notes": ["The relaxed crystal is itself among the listed phases, one from OQMD.", "In its magnetic order, a distortion strains the crystal by up to 0.4%, which is averaged out in the structure that is given."]}, "run_times": {"relaxation_and_ground_state": ["The learned potential PET-OMat, first guess at the structure, which DFT may not use (8 atoms): 6 s on 4 vCPUs (AMD EPYC).", "r²SCAN single point (8 atoms, 5×5×5 k-mesh, spin-polarised): 2.2 min on 4 vCPUs (AMD EPYC).", "r²SCAN single point, 2 runs (16 atoms, spin-polarised, light settings): 42 s (192 k-points) and 43 s (200 k-points) on 16 vCPUs (AMD EPYC).", "r²SCAN relaxation, 2 runs (spin-polarised, 5 steps): 18 s (8 atoms, 288 k-points) and 37 s (16 atoms, 144 k-points) on 16 vCPUs (AMD EPYC).", "r²SCAN single point, 10 runs: from 11 s (8 atoms, 360 k-points, light settings) to 54 s (16 atoms, 180 k-points, spin-polarised, light settings) on 4 vCPUs (AMD EPYC), summing to 5.5 min.", "r²SCAN single point, 6 runs (spin-polarised): from 21 s (16 atoms, 180 k-points, light settings) to 59 s (16 atoms, 360 k-points) on 16 vCPUs (AMD EPYC), summing to 3.4 min.", "r²SCAN single point with band energies (16 atoms, 360 k-points, bands at 170 k-points, spin-polarised): 77 s on 16 vCPUs (AMD EPYC).", "Together these used 2.4 vCPU-hours."]}}